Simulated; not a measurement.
{"formula": "Sr6In3Al", "space_group": "P2_1/m", "property": "relaxed structure and formation energy", "method": {"name": "r²SCAN", "program": "dft", "known_error": "On alloys and other crystals with few anions or none in our tests, it missed measured formation enthalpies by 0.05 eV per atom and volumes by 1.5% on average. Its competing phases and elements may have used any of our builds. Put on one zero, their energies agreed within 0.13 meV per atom in nine of ten, but about one magnetic run in fifty ended in another state."}, "notes": ["A learned potential took the relaxation's first steps, and DFT finished it. No distortion of lower symmetry was looked for, except any that an order of spins or orbitals brings, so the crystal may be unstable against one.", "The hull is built from a list of measured and predicted phases of these elements, in the same method. Most of those were relaxed by a learned potential and then loosely by DFT, which in a few left the potential's cell as it was.", "A label such as Sr1 counts that element's sites, in the structure's order.", "The formation energy is relative to fcc Sr (ferromagnetic in r²SCAN, unlike the real metal; the moments lower that metal by about 8 meV per Sr atom), tetragonal In and fcc Al.", "Our list of phases has no other structure of this formula, so none was compared."], "caution": "Some of these results are doubtful; see the notes after them.", "structure": {"cell": {"a": 10.17, "b": 5.76, "c": 13.106, "beta": 111.5}, "sites": [["Sr", "2e", 0.0204, 0.25, 0.4129], ["Sr", "2e", 0.2623, 0.25, 0.9987], ["Sr", "2e", 0.3763, 0.25, 0.3488], ["Sr", "2e", 0.3741, 0.25, 0.6343], ["Sr", "2e", 0.6497, 0.25, 0.1718], ["Sr", "2e", 0.8438, 0.25, 0.8355], ["In", "2e", 0.0901, 0.25, 0.7195], ["In", "2e", 0.7415, 0.25, 0.5354], ["In", "2e", 0.9622, 0.25, 0.1298], ["Al", "2e", 0.5553, 0.25, 0.8915]], "relaxed_in": "r²SCAN", "before_relaxation": {"source": "a calculated one from the Alexandria database", "space_group": "P2_1/m", "cell": {"a": 10.111, "b": 5.798, "c": 13.125, "beta": 111.09}, "sites": [["Sr", "2e", 0.02, 0.25, 0.4135], ["Sr", "2e", 0.2609, 0.25, 0.9992], ["Sr", "2e", 0.3727, 0.25, 0.3475], ["Sr", "2e", 0.3793, 0.25, 0.6355], ["Sr", "2e", 0.6513, 0.25, 0.1736], ["Sr", "2e", 0.8402, 0.25, 0.8354], ["In", "2e", 0.0925, 0.25, 0.7203], ["In", "2e", 0.7385, 0.25, 0.5339], ["In", "2e", 0.9663, 0.25, 0.129], ["Al", "2e", 0.5509, 0.25, 0.8962]]}}, "values": {"formation_energy_eV_per_atom": -0.359, "energy_above_hull_meV_per_atom": 68, "cohesive_energy_eV_per_atom": 2.51, "band_gap_eV": 0.0, "states_at_fermi_level_per_eV_per_atom": 0.3, "unenhanced_sommerfeld_coefficient_mJ_per_K2_per_mol_of_atoms": 0.71, "density_g_per_cm3": 4.17, "volume_Å3_per_atom": 35.71, "magnetic_order": "none", "dimensions_of_bonding": 3, "is_polar": false, "nearest_neighbours_Å": {"Sr–Al": 3.19, "Sr–In": 3.34, "In–In": 3.48}, "neighbours": {"Sr1": "7 In at 3.34 to 3.82 Å and 5 Sr at 3.70 to 4.00 Å [anticuboctahedron]", "Sr2": "4 In (1 at 3.43, 2 at 3.68 and 1 at 4.01 Å), 3 Al (2 at 3.44 and 1 at 3.73 Å) and 7 Sr at 3.76 to 4.30 Å", "Sr3": "4 In (1 at 3.62, 2 at 3.66 and 1 at 4.14 Å) and 8 Sr at 3.75 to 4.30 Å", "Sr4": "1 Al at 3.19 Å, 3 In (1 at 3.46 and 2 at 3.56 Å) and 6 Sr at 3.70 to 3.91 Å", "Sr5": "3 In (1 at 3.42 and 2 at 3.82 Å), 3 Al (1 at 3.44 and 2 at 3.47 Å) and 7 Sr at 3.76 to 4.22 Å", "Sr6": "1 Al at 3.27 Å, 5 In at 3.37 to 3.68 Å and 5 Sr (2 at 3.90, 2 at 3.99 and 1 at 4.00 Å)", "In1": "8 Sr at 3.34 to 3.82 Å and 3 In (1 at 3.48 and 2 at 3.64 Å)", "In2": "1 In at 3.48 Å and 9 Sr at 3.56 to 3.74 Å", "In3": "9 Sr at 3.42 to 4.14 Å and 2 In at 3.64 Å", "Al": "8 Sr at 3.19 to 3.73 Å"}, "lowest_mixture_of_other_formulas": [{"formula": "Sr3In2", "space_group": "C2/c", "share_of_atoms": 0.509, "formation_energy_eV_per_atom": -0.484, "structure_is_by_analogy": true}, {"formula": "Sr28In11", "space_group": "Imm2", "share_of_atoms": 0.271, "formation_energy_eV_per_atom": -0.388, "structure_is_from": "the Materials Project"}, {"formula": "Sr5InAl5", "space_group": "P-6m2", "share_of_atoms": 0.22, "formation_energy_eV_per_atom": -0.343, "structure_is_from": "OQMD"}], "energy_above_that_mixture_meV_per_atom": 68}, "notes_on_the_results": {"notes": ["The states at the Fermi level are averaged over about 0.1 eV. Its bands overlap so little that this average may be what gives it most of them, so they and the Sommerfeld coefficient are only rough.", "No moments survive from a start with parallel spins. The first, coarse run had moments, which died in the relaxation.", "It has no gap, as the valence and conduction bands overlap, by at least 0.15 eV."]}, "run_times": {"relaxation_and_ground_state": ["The learned potential PET-MAD, first guess at the structure, which DFT may not use (20 atoms): 15 s on 4 vCPUs (AMD EPYC).", "r²SCAN single point (20 atoms, 12 k-points, spin-polarised): 3.6 min on 4 vCPUs (Intel Xeon).", "r²SCAN single point, 2 runs (20 atoms, 50 k-points, light settings): 13 s and 24 s (spin-polarised) on 16 vCPUs (Intel Xeon).", "r²SCAN relaxation, 3 runs (20 atoms): from 75 s (120 k-points, 3 steps) to 2.0 min (60 k-points, spin-polarised, 8 steps) on 16 vCPUs (Intel Xeon), summing to 5.3 min.", "r²SCAN single point with band energies, 3 runs (20 atoms, 72 k-points): from 29 s (bands at 27 k-points) to 51 s (bands at 49 k-points) on 16 vCPUs (Intel Xeon), summing to 1.9 min.", "Together these used 2.3 vCPU-hours."]}}